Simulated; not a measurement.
{"formula": "CsYCdSe3", "space_group": "Cmcm", "property": "relaxed structure and ground state", "method": {"name": "r²SCAN+D3", "program": "dft", "in_general": "The crystal is relaxed with density functional theory in a plane-wave PAW code, using r²SCAN+D3, with spin. That is r²SCAN, a meta-GGA functional, with the D3(BJ) correction for dispersion forces. DFT starts from a learned potential's guess (PET-MAD or PET-OMat) where that lies near the starting structure, and from the starting structure too where the guess goes far. A few collinear magnetic orders are tried wherever a moment survives, and the relaxation keeps the starting symmetry unless such an order lowers it. All this is at 0 K, for perfectly ordered crystals, without zero-point energy, spin–orbit coupling or a Hubbard U. D3 adds an attraction between pairs of atoms, whose strength goes by their elements and their numbers of neighbours. It is used with Becke–Johnson damping and without its three-body term. D4 has one, but its pair terms differ too, since they depend on charges and have other fitted numbers. In the binding between layers, chains or molecules, that difference outweighed the triples in about half of 38 crystals that we compared. For some elements the pairs' strength can change abruptly with the number of neighbours, which put steps of up to 75 meV per atom in the energies of their measured crystals as we scaled the cells. Such steps turned up with Cr, Mn, Fe, Co, Ni, Ge, Mo, Tc, Ru, Pd, In, Sn, W, Re, Tl and Pb, though seldom with some of them."}, "structure": {"cell": {"a": 4.247, "b": 15.872, "c": 11.098}, "sites": [["Cs", "4c", 0, 0.2571, 0.25], ["Y", "4a", 0, 0, 0], ["Cd", "4c", 0, 0.5428, 0.25], ["Se", "4c", 0, 0.9408, 0.25], ["Se", "8f", 0, 0.3795, 0.5445]], "relaxed_in": "r²SCAN+D3", "starting_structure": "a measured one from the Crystallography Open Database", "before_relaxation": {"space_group": "Cmcm", "cell": {"a": 4.239, "b": 15.819, "c": 11.064}, "sites": [["Cs", "4c", 0, 0.2576, 0.25], ["Y", "4a", 0, 0, 0], ["Cd", "4c", 0, 0.5423, 0.25], ["Se", "4c", 0, 0.9408, 0.25], ["Se", "8f", 0, 0.3796, 0.5451]]}}, "values": {"volume_Å3_per_atom": 31.17, "density_g_per_cm3": 5.07, "formation_energy_eV_per_atom": -1.615, "band_gap_eV": 2.7, "least_direct_gap_eV": 2.72, "magnetic_order": "none"}, "measured": ["Measured at 153 K: a = 4.239 Å, b = 15.819 Å and c = 11.064 Å (Mitchell et al., Inorganic Chemistry, 2003; COD 4313788). The relaxed volume is 0.8% larger. In the measured cell, the relaxed fractional coordinates put every atom within 0.01 Å of its measured place."], "notes_on_the_results": {"notes": ["Relaxed CsYCdSe₃: space group Cmcm, 12 atoms in the primitive cell, 31.17 Å³ per atom, 5.07 g/cm³", "Neighbours: Cs has 8 Se (2 at 3.61 and 6 at 3.80 Å). Y has 6 Se (4 at 2.90 and 2 at 2.93 Å) [YSe₆ octahedron, angles 86 to 94°]. Cd has 4 Se (2 at 2.59 and 2 at 2.67 Å) [CdSe₄ tetrahedron, angles 105 to 123°]. Se1 has 2 Cd at 2.67 Å, 2 Y at 2.93 Å and 2 Cs at 3.61 Å. Se2 has 1 Cd at 2.59 Å, 2 Y at 2.90 Å and 3 Cs at 3.80 Å. The shortest Y–Cd distance is 3.56 Å.", "Formation energy: −1.615 eV per atom, from bcc Cs (space group Im-3m), hcp Y (space group P6_3/mmc, ferromagnetic in r²SCAN+D3, unlike the real metal; the moments lower it by about 40 meV per atom), hcp Cd (space group P6_3/mmc) and trigonal Se (space group P3_121).", "Magnetism: no moments survive from a start with parallel spins.", "Band gap (r²SCAN+D3): 2.70 eV, indirect, from Γ to the zone-boundary point k = (0, 1, 0). The least direct gap is 2.72 eV, at Γ. Here k is in the reciprocal axes of the conventional cell."]}, "run_times": {"this_calculation": ["r²SCAN+D3 single point, 2 runs (12 atoms): 15 s (24 k-points, spin-polarised) and 16 s (120 k-points) on 4 vCPUs (AMD EPYC).", "r²SCAN+D3 relaxation (12 atoms, 24 k-points, 6 steps): 18 s on 4 vCPUs (AMD EPYC).", "r²SCAN+D3 single point with band energies (12 atoms, 24 k-points, bands at 49 k-points): 6 s on 16 vCPUs (AMD EPYC).", "r²SCAN+D3 single point with band energies (12 atoms, 24 k-points, bands at 8 k-points): 15 s on 4 vCPUs (AMD EPYC).", "s-dftd3, D3 dispersion energies at several volumes (12 atoms): 1 s on 4 vCPUs (Intel Xeon).", "Together these used 5.9 vCPU-minutes."]}}